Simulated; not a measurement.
{"property": "capture of carriers at a defect's level", "host": "monoclinic HfO₂", "formula": "HfO2", "space_group": "P2_1/c", "defect": "La on a site of Hf next to Sr on a site of Hf", "symbol": "La_Hf–Sr_Hf", "level": "(-1/-2)", "method": "Every value is calculated by DFT, and not measured, in our plane-wave PAW DFT code. Each is under its method's name: the screened hybrid HSE06; DD-r²SCAN, which is r²SCAN with a share of 1/ε∞ = 0.22 of unscreened exact exchange; the middle-range hybrid HISS; or plain r²SCAN, whose gap is too narrow. The cell has 144 sites, on r²SCAN's lattice, with one mean-value k-point and smooth cutoffs centred on 510 eV (HSE06 and HISS) and 540 eV (DD-r²SCAN and r²SCAN). Each charge's start came from a search of many sites, shapes and spins in r²SCAN and HSE06, on an earlier build. HSE06 relaxed those starts. To find two states that a downhill path joins, one charge's structure is then given the other charge and relaxed. Each method relaxed both states at those spins, and followed each along the line through the minima, with closed shells kept unpolarised. Lower electronic states were searched for at both minima's structures, and not at the other points. The points take a looser SCF tolerance than the default, which moved a test's energy by under 0.2 meV. Where the carrier leaves its orbital on the defect, the difference of the two curves is extended as a straight line. Levels have Kumagai and Oba's correction (Phys. Rev. B 89, 195205), and count from that method's own band edges. The ions beyond the cell are added, as a second vibration that a point charge displaces, to the relaxation energies, Huang–Rhys factors, light, barriers and cross-sections. Cross-sections follow Alkauskas, Yan and Van de Walle (Phys. Rev. B 90, 075202), on each method's anharmonic curves. All take HSE06's electron–phonon coupling with the bands within 26 meV of the edge, uncorrected for the cell's charge, and a point charge's Sommerfeld factor at HSE06's harmonic mean mass. That analysis is by our own code. There is no spin–orbit coupling, dispersion term, vibrational entropy or narrowing of the gap by vibrations.", "lab_check": {"result": "This kind missed most of the marks that were set before it was compared with measurements. Only its levels passed. The figures are HSE06's, mostly for Si, Ge and GaN, and no gate oxide or silicon nitride was checked.", "levels": "Passed in HSE06 and DD-r²SCAN, and missed in the other two. 55 of 57 were found, and missed by 0.13 eV on average (10% of the gap), and by up to 0.67. DD-r²SCAN's missed by 0.13, HISS's by 0.18 and r²SCAN's by 0.28. Differences within a host missed by 0.14 eV, which is 90% of their mean size, though those over 0.2 eV had the right sign in 93% of pairs. The only three in oxides (Ga₂O₃ and ZnO) were all about 0.4 eV too shallow (34 to 71% of their depth). HSE06's gaps of GaN and AlN are 8% too narrow, and the other hybrids' 5 to 16% too wide. Oxides' gaps may be further off.", "relaxation_energies": "Missed. 20 were too large by 0.17 eV on average (53% of the measured mean), as an offset and not a factor, and the other hybrids' were larger still. In GaN about 0.07 eV of that comes from how the measured ones are defined. Changes within a host were good to 28%, and those over 0.1 eV had the right sign in 96% of pairs. Ten phonon energies were 37% too low, largely as they leave out the ions beyond the cell.", "light": "Missed. All 16 energies were too low, by 0.45 eV on average (17%; DD-r²SCAN's missed by 12% and HISS's by 11%) and by up to 1.3 in ZnO, though changes over 0.2 eV within a host all had the right sign. Ten widths in GaN were within 11% on average, but their order was unreliable.", "cross_sections": "Missed badly. 30 of 44 got a value. The 16 that release under three times their relaxation energy were off by a median factor of 10, and by up to 10⁵. The other 14 were off by a median factor of about 6,000, and by up to 10¹⁰ or more, nearly all too low, as were all 7 at attractive centres.", "barriers": "Missed. The cross-sections' own had a value for only 11, which missed by 0.02 eV on average, or as much as their size. Of the 16 classical barriers on the curves, 8 were under 0.1 eV, and the rest were 0.12 to 2.3 eV. So a high barrier or a small cross-section here doesn't show that the real capture is slow."}, "known_error": "A random sample, of 69 levels of 25 defects, was repeated in HSE06 in a cell about twice as large, at one k-point. In gaps over 2 eV the levels moved by 0.3% of the gap on average, the relaxation energies by 1.5% of their mean and the barriers by 5% of theirs. In narrower gaps those were 1.3%, 7% and 27%, the last mostly in a few cases. Cross-sections typically moved under twofold, but at worst by over 10⁵ (in Ge). By the later, fuller set of those repeats, about one in nine distances between the minima, and one in seven Huang–Rhys factors, moved by 10% or more. Searching 26 crossings in all coordinates changed their barriers by about 20% of their mean, and lowered 5 by over 0.1 eV. In a small cell, VASP's HSE06 repeated 172 sums of the two relaxation energies to 0.3% of their mean in the wider gaps, and to 0.5% in the narrower. In one more it ended in another electronic state, and was 55% higher. A barrier that rests on an extended curve is rough. Searching 61 defects again, with three times the random moves, found a lower state at 7 of their 183 stable charges (4%).", "definitions": "Q is the mass-weighted distance along the straight line from the higher charge's minimum (x = 0) to the lower's (x = 1). A charge's relaxation energy is its energy at the other's structure above its own minimum. Its phonon energy is from the cell's curvature along Q about that minimum, and its Huang–Rhys factor counts the phonons in its relaxation. A barrier on the curves is the least classical energy at which the two states meet, with the carrier at its band's edge. Tunnelling or a crossing off the line can make a real activation energy far lower, and a repulsive centre's field adds to it. Marcus's is (released − λ)²/4λ, for the mean relaxation energy λ, where the two are within twofold. A capture is inverted if it releases more than the final charge's relaxation energy. Light's energies are vertical ones, between the level and that band's edge. They're given where they lie in the gap and both charges keep the carrier on the defect, and don't show that it glows. A width is at half height, for a Gaussian. It takes one vibration along the line for all those in the cell, and so is narrower than they would give wherever soft and stiff ones both take part. A cross-section is for direct capture by many phonons alone, into one final structure, and is the coefficient over √(3kT/m), with the density-of-states mass. It leaves out capture through excited or hydrogen-like states, other vibrations, Auger capture and light, so a real one can be far larger. The carrier is taken to be in its band, though many oxides trap holes by themselves. A host's atom between the sites, with an empty site beside it, has sometimes just swung aside by about 1 Å, with its bonds whole. A small v is a vacancy.", "notes_with_values_in_HSE06_unless_they_name_another_method": ["In this host HSE06 traps a hole with no defect, about 0.11 eV from its band's edge. So a defect binds one only by as much as its level is deeper than that.", "Some of these results are doubtful; see the notes after them."], "band_gap_eV": {"HSE06": 5.72, "DD-r²SCAN": 6.58, "HISS": 6.58, "r²SCAN": 4.59}, "level_above_valence_band_eV": {"HSE06": 1.46, "DD-r²SCAN": 1.76, "HISS": 2.05, "r²SCAN": 0.47}, "distance_between_the_minima_u½Å": {"HSE06": 4.4, "DD-r²SCAN": 4.55, "HISS": 4.77, "r²SCAN": 4.68}, "longest_move_of_an_atom_Å": {"HSE06": 0.39, "DD-r²SCAN": 0.41, "HISS": 0.43, "r²SCAN": 0.43}, "part_of_each_relaxation_energy_from_ions_beyond_the_cell_eV": 0.28, "states": [{"charge": -1, "net_spin_μB": 0, "structure_in_HSE06": "One La lies 0.34 Å from a 7-fold site of Hf, with 8 O at 2.22 to 3.17 Å. One Sr lies 0.37 Å from a 7-fold site of Hf, with 7 O at 2.24 to 2.55 Å. Those two atoms are 3.82 Å apart. Of the host's other atoms, these have drawn together: O–O from 2.53 to 1.47 Å and O–Hf from 3.57 to 2.69 Å.", "relaxation_energy_eV": {"HSE06": 2.0, "DD-r²SCAN": 2.16, "HISS": 2.76, "r²SCAN": 0.87}, "phonon_energy_meV": {"HSE06": 56, "DD-r²SCAN": 54, "HISS": 57, "r²SCAN": 48}, "Huang_Rhys_factor": {"HSE06": 34.0, "DD-r²SCAN": 38.0, "HISS": 47.0, "r²SCAN": 16.0}}, {"charge": -2, "net_spin_μB": 1, "structure_in_HSE06": "One La lies on a 7-fold site of Hf, with 7 O at 2.24 to 2.46 Å. One Sr lies on a 7-fold site of Hf, with 7 O at 2.26 to 2.55 Å. Those two atoms are 3.85 Å apart. Of the host's other atoms, these have drawn together: O–Hf from 3.57 to 2.85 Å.", "relaxation_energy_eV": {"HSE06": 4.23, "DD-r²SCAN": 4.35, "HISS": 4.66, "r²SCAN": 3.88}, "phonon_energy_meV": {"HSE06": 31, "DD-r²SCAN": 30, "HISS": 29, "r²SCAN": 26}, "Huang_Rhys_factor": {"HSE06": 130.0, "DD-r²SCAN": 140.0, "HISS": 150.0, "r²SCAN": 140.0}}], "electron_capture": {"reaction": "La_Hf–Sr_Hf(-1) + e⁻ → La_Hf–Sr_Hf(-2)", "centre": "repulsive", "energy_released_eV": {"HSE06": 4.25, "DD-r²SCAN": 4.82, "HISS": 4.53, "r²SCAN": 4.11}, "barrier_rests_on_an_extended_curve_in": "DD-r²SCAN and r²SCAN", "barrier_on_the_curves_eV": {"HSE06": 0.0, "DD-r²SCAN": 0.02, "HISS": 0.0, "r²SCAN": 0.0}, "Marcus's_barrier_eV": {"HISS": 0.04}, "emitted_light_eV": {"DD-r²SCAN": 0.48, "r²SCAN": 0.24}, "no_cross_section": "No usable electron–phonon coupling was obtained."}, "hole_capture": {"reaction": "La_Hf–Sr_Hf(-2) + h⁺ → La_Hf–Sr_Hf(-1)", "centre": "attractive", "energy_released_eV": {"HSE06": 1.46, "DD-r²SCAN": 1.76, "HISS": 2.05, "r²SCAN": 0.47}, "barrier_on_the_curves_eV": {"DD-r²SCAN": 0.08}, "Marcus's_barrier_eV": {"HISS": 0.19}, "absorbed_light_that_frees_the_carrier_eV": {"HSE06": 5.7, "DD-r²SCAN": 6.1, "r²SCAN": 4.35}, "doubts_on_the_cross_section": "The coupling along the line is very weak, as it is where symmetry forbids it, so other vibrations, or a band just past the edge, may carry the capture. An attractive centre often captures much faster through its hydrogen-like states.", "direct_multiphonon_cross_section_at_300_K_cm²": {"HSE06": 1.5e-16, "DD-r²SCAN": 2.2e-15, "HISS": 1.5e-16, "r²SCAN": 1.1e-16}, "its_range_among_the_hybrids_in_decades": 1.2, "in_HSE06": {"coupling_eV_per_u½Å": 0.003, "coupling_taken_at": "La_Hf–Sr_Hf(-1)", "Sommerfeld_factor_at_300_K": 30.0, "coefficient_at_300_K_cm³_per_s": 1e-09, "cross_section_cm²": {"150 K": 3.1e-17, "450 K": 3.4e-16}, "its_activation_energy_near_300_K_eV": 0.06}}, "agreement_between_methods": {"the_level_lies": {"in the gap's lower half": "HSE06, DD-r²SCAN, HISS and r²SCAN"}, "the_lower_barrier_on_the_curves_is": {"the electron's": "HSE06, DD-r²SCAN, HISS and r²SCAN"}, "the_electron's_capture_is": {"inverted": "HSE06, DD-r²SCAN and r²SCAN", "not inverted": "HISS"}, "the_hole's_capture_is": {"not inverted": "HSE06, DD-r²SCAN, HISS and r²SCAN"}, "range_of_λ_among_the_hybrids_as_percent_of_its_mean": 18}, "atoms_in_HSE06": {"orbital_that_takes_the_carrier": "By Löwdin's projections at x = 0.5 and one k-point, which can make like atoms differ, it has 43% on O4 (mostly p) and 39% on O13 (mostly p), and 3% on the half of the atoms that is furthest from the defect.", "bonds_and_near_distances_that_change_most_Å_from_-1_to_-2": ["O4–O13 1.467 → 2.167", "Hf1–O13 2.501 → 2.182", "O7–La1 3.166 → 3.473", "O4–La1 2.558 → 2.283", "O2–La1 3.323 → 3.524", "O4–Hf2 2.692 → 2.852"], "columns": "atom | place at x = 0, in Å from the defect's middle | move to x = 1, in Å | moments at x = 0 and 1, in μB | Bader charges likewise", "nearest_atoms": ["La1 | -1.32 1.36 0.23 | -0.09 0.08 0.04 | 0.00 0.06 | 2.21 2.18", "Sr1 | 1.32 -1.36 -0.23 | 0.03 0.14 0.10 | 0.00 0.00 | 1.58 1.58", "O1 | -0.31 3.23 -0.43 | -0.05 0.07 0.02 | 0.00 0.01 | -1.35 -1.35", "O2 | -0.85 -1.88 -0.30 | 0.08 -0.09 -0.06 | 0.00 0.00 | -1.38 -1.37", "O3 | 2.66 -2.77 -1.41 | -0.05 0.04 0.03 | 0.00 0.00 | -1.39 -1.40", "O4 | 1.07 0.66 0.81 | -0.32 0.18 -0.15 | 0.00 0.54 | -0.73 -1.00", "O5 | -2.42 0.01 -1.26 | 0.03 -0.02 0.00 | 0.00 0.00 | -1.39 -1.39", "O6 | 2.16 -2.63 1.50 | -0.01 -0.02 -0.01 | 0.00 0.00 | -1.41 -1.40", "O7 | 0.35 -0.13 -2.01 | 0.10 -0.13 -0.12 | 0.00 0.00 | -1.38 -1.36", "O8 | -0.78 2.22 2.39 | 0.00 0.00 0.04 | 0.00 0.01 | -1.35 -1.35", "O9 | -2.73 -0.10 1.54 | -0.02 -0.01 0.01 | 0.00 0.00 | -1.40 -1.40", "O10 | -2.70 2.65 -1.39 | -0.04 0.02 -0.01 | 0.00 0.01 | -1.40 -1.40", "O11 | 3.02 0.18 -1.22 | 0.02 0.01 0.00 | 0.00 0.00 | -1.41 -1.41", "O12 | -3.14 2.71 1.35 | -0.04 0.02 0.02 | 0.00 0.01 | -1.40 -1.40", "O13 | 2.29 0.23 1.51 | 0.26 -0.09 0.15 | 0.00 0.33 | -0.78 -1.20", "Hf1 | 3.16 -1.56 3.02 | -0.01 0.07 -0.05 | 0.00 0.02 | 2.74 2.75", "Hf2 | 3.52 1.64 0.26 | -0.03 -0.06 0.05 | 0.00 0.00 | 2.76 2.77"]}, "curves_in_HSE06": {"columns": "x | Q in u½Å | the cell's energy in eV above its own minimum, of La_Hf–Sr_Hf(-1) | of La_Hf–Sr_Hf(-2). Brackets mark a point that the curve leaves out, as one charge's electrons are changing their state there or before it, and a dash one that wasn't obtained.", "points": ["-0.46 | -2.02 | 2.666 | –", "-0.36 | -1.60 | 1.450 | –", "-0.26 | -1.13 | 0.627 | –", "-0.18 | -0.79 | 0.276 | (4.848)", "0.00 | 0.00 | 0.000 | 3.947", "0.25 | 1.10 | 0.317 | 1.925", "0.50 | 2.20 | 0.928 | 0.721", "0.75 | 3.30 | 1.446 | 0.155", "1.00 | 4.40 | 1.720 | 0.000", "1.23 | 5.41 | (1.856) | 0.104", "1.56 | 6.88 | (2.128) | 0.552", "1.93 | 8.49 | – | 1.481", "2.20 | 9.69 | – | 2.669"]}, "host_crystal": {"primitive_cell_Å": ["5.1136 0.0000 -0.0068", "0.0000 5.1816 0.0000", "-0.8647 0.0000 5.2237"], "supercell_matrix": [[-1, 2, -1], [1, 2, 1], [2, -1, -1]], "nearest_image_Å": 12.4, "means_over_directions_in_r²SCAN": {"optical_permittivity": 4.55, "static_permittivity": 17.6, "mean_longitudinal_optical_phonon_meV": 83}, "masses_of_one_band_and_valley_in_HSE06": {"electron": {"density_of_states": 1.6, "harmonic_mean": 1.3}, "hole": {"density_of_states": 3.1, "harmonic_mean": 2.7}}}, "notes_on_the_results": {"notes_with_values_in_HSE06_unless_they_name_another_method": ["This La_Hf–Sr_Hf(-1) lies 0.44 eV above the lowest that was found at that charge, and so is metastable. The level between the two charges' lowest states is at 1.90 eV from the valence band's edge.", "At the other charge's structure La_Hf–Sr_Hf(-1) has a lower electronic state than the one whose values are given: by 0.57 eV in HSE06 (net spin 2 μB), 0.70 eV in DD-r²SCAN (net spin 2 μB), 0.76 eV in HISS (net spin 2 μB) and 0.34 eV in r²SCAN (net spin 2 μB).", "La_Hf–Sr_Hf(-2) is never the lowest charge (a negative U), by at least 0.27 eV: -1 and -3 are equal at 1.63 eV from the valence band's edge."]}, "run_times": ["HSE06 relaxation and search for lower electronic states in our DFT code, 4 runs (144 atoms): 39 to 70 s each on one H100.", "HSE06 in our DFT code: both charges' relaxations, the points of both curves, and the searches for lower electronic states (144 atoms): 266 s on one H100.", "HSE06 relaxation of the perfect supercell, and band edges in the primitive cell, in our DFT code (144 atoms): 19 s on one H200.", "HSE06 electron–phonon couplings with the band edges in our DFT code (144 atoms): 71 s on one H100.", "DD-r²SCAN in our DFT code: both charges' relaxations, the points of both curves, and the searches for lower electronic states (144 atoms): 399 s on one H100.", "DD-r²SCAN relaxation of the perfect supercell, and band edges in the primitive cell, in our DFT code (144 atoms): 17 s on one H200.", "HISS in our DFT code: both charges' relaxations, the points of both curves, and the searches for lower electronic states (144 atoms): 350 s on one H100.", "HISS relaxation of the perfect supercell, and band edges in the primitive cell, in our DFT code (144 atoms): 49 s on one H200.", "r²SCAN in our DFT code: both charges' relaxations, the points of both curves, and the searches for lower electronic states (144 atoms): 2,658 s on 32 vCPUs (Intel Xeon Platinum 8259CL).", "r²SCAN relaxation of the perfect supercell, and band edges in the primitive cell, in our DFT code (144 atoms): 20 s on 32 vCPUs (AMD EPYC)."]}